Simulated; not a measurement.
{"formula": "SmTaO4", "space_group": "P2/c", "property": "infrared spectrum", "method": {"name": "r²SCAN, from the harmonic vibrations at Γ and the Born charges", "program": "our DFT code", "known_error": "In our tests of r²SCAN on 200 measured infrared and Raman lines of 41 crystals, half of the frequencies were within 1.6% and nine in ten within 7%, soft ones worst, but no intensity was compared with a measurement; none of those tests used our PAW files with 4f in the core."}, "notes": ["By symmetry, the optical modes are 8Ag + 10Bg, seen in Raman spectra alone; and 7Au + 8Bu, seen in infrared spectra alone.", "Only a few kinds of bond are examined in naming a mode's motion, so it may also stretch others.", "The lines are at their harmonic, transverse frequencies. Stability away from Γ wasn't calculated. Intensities are areas, averaged over directions and for a mole of the formula as it's written. A relative one has the largest as 100, and is null where symmetry forbids the line. Brackets give the direction of the field that is absorbed. Only the main shares of the kinetic energy are given.", "The values leave out spin–orbit coupling.", "The remaining notes are on the crystal's structure and ground state.", "Sm is calculated as trivalent, with its 4f electrons held in the core, so their moment and levels are left out. Its PAW file is pslibrary's, regenerated with an added f projector that was set by agreement with VASP.", "Sm's empty 4f level may really lie below the conduction band, and narrow the gap.", "The gap in r²SCAN is usually too narrow, unless a real 4f level lies inside it.", "The ground state's values with spin–orbit coupling are our DFT code's without it, plus the changes that VASP finds in r²SCAN, since our DFT code can't add it with our PAW files that hold 4f electrons in the core."], "caution": "Some of these results are doubtful; see the notes after them.", "values": {"infrared_active_lines": 15, "strongest_line_cm-1": 653, "its_intensity_km_per_mol": 1166, "total_intensity_km_per_mol": 5947, "highest_polar_longitudinal_frequency_cm-1": 829, "lines": [{"frequency_cm-1": 109, "symmetry": "Bg", "relative_intensity": null, "raman_active": true, "kinetic_energy": "Ta 54%, Sm 43%"}, {"frequency_cm-1": 117, "symmetry": "Ag", "relative_intensity": null, "raman_active": true, "kinetic_energy": "Ta 48%, Sm 41%"}, {"frequency_cm-1": 127, "symmetry": "Bg", "relative_intensity": null, "raman_active": true, "kinetic_energy": "Sm 84%"}, {"frequency_cm-1": 147, "symmetry": "Au (∥ b)", "relative_intensity": 4, "raman_active": false, "kinetic_energy": "Sm 59%, Ta 37%"}, {"frequency_cm-1": 148, "symmetry": "Bu (⊥ b)", "relative_intensity": 4, "raman_active": false, "kinetic_energy": "Sm 55%, Ta 31%"}, {"frequency_cm-1": 150, "symmetry": "Bg", "relative_intensity": null, "raman_active": true, "kinetic_energy": "Sm 50%, Ta 38%"}, {"frequency_cm-1": 172, "symmetry": "Bu (⊥ b)", "relative_intensity": 27, "raman_active": false, "kinetic_energy": "Sm 45%, O 36%, Ta 19%"}, {"frequency_cm-1": 173, "symmetry": "Bg", "relative_intensity": null, "raman_active": true, "kinetic_energy": "O 53%, Ta 46%"}, {"frequency_cm-1": 184, "symmetry": "Ag", "relative_intensity": null, "raman_active": true, "kinetic_energy": "Sm 51%, O 32%, Ta 17%"}, {"frequency_cm-1": 202, "symmetry": "Bu (⊥ b)", "relative_intensity": 16, "raman_active": false, "kinetic_energy": "O 89%"}, {"frequency_cm-1": 236, "symmetry": "Ag", "relative_intensity": null, "raman_active": true, "kinetic_energy": "O 80%, Ta 16%"}, {"frequency_cm-1": 260, "symmetry": "Au (∥ b)", "relative_intensity": 21, "raman_active": false, "kinetic_energy": "O 96%"}, {"frequency_cm-1": 273, "symmetry": "Bu (⊥ b)", "relative_intensity": 0, "raman_active": false, "kinetic_energy": "O 66%, Ta 18%, Sm 16%"}, {"frequency_cm-1": 274, "symmetry": "Bg", "relative_intensity": null, "raman_active": true, "kinetic_energy": "O 44%, Ta 37%, Sm 20%"}, {"frequency_cm-1": 275, "symmetry": "Ag", "relative_intensity": null, "raman_active": true, "kinetic_energy": "O 85%"}, {"frequency_cm-1": 298, "symmetry": "Bu (⊥ b)", "relative_intensity": 68, "raman_active": false, "kinetic_energy": "O 87%", "motion": "stretches Ta–O"}, {"frequency_cm-1": 324, "symmetry": "Au (∥ b)", "relative_intensity": 2, "raman_active": false, "kinetic_energy": "O 98%"}, {"frequency_cm-1": 339, "symmetry": "Bg", "relative_intensity": null, "raman_active": true, "kinetic_energy": "O 98%"}, {"frequency_cm-1": 379, "symmetry": "Au (∥ b)", "relative_intensity": 61, "raman_active": false, "kinetic_energy": "O 91%"}, {"frequency_cm-1": 409, "symmetry": "Bu (⊥ b)", "relative_intensity": 49, "raman_active": false, "kinetic_energy": "O 94%"}, {"frequency_cm-1": 412, "symmetry": "Bg", "relative_intensity": null, "raman_active": true, "kinetic_energy": "O 98%"}, {"frequency_cm-1": 414, "symmetry": "Ag", "relative_intensity": null, "raman_active": true, "kinetic_energy": "O 99%"}, {"frequency_cm-1": 497, "symmetry": "Bg", "relative_intensity": null, "raman_active": true, "kinetic_energy": "O 99%", "motion": "stretches Ta–O"}, {"frequency_cm-1": 502, "symmetry": "Ag", "relative_intensity": null, "raman_active": true, "kinetic_energy": "O 100%", "motion": "stretches Ta–O"}, {"frequency_cm-1": 524, "symmetry": "Bu (⊥ b)", "relative_intensity": 90, "raman_active": false, "kinetic_energy": "O 90%", "motion": "stretches Ta–O"}, {"frequency_cm-1": 535, "symmetry": "Au (∥ b)", "relative_intensity": 4, "raman_active": false, "kinetic_energy": "O 99%"}, {"frequency_cm-1": 605, "symmetry": "Au (∥ b)", "relative_intensity": 50, "raman_active": false, "kinetic_energy": "O 97%", "motion": "stretches Ta–O"}, {"frequency_cm-1": 645, "symmetry": "Bg", "relative_intensity": null, "raman_active": true, "kinetic_energy": "O 98%", "motion": "stretches Ta–O"}, {"frequency_cm-1": 653, "symmetry": "Bu (⊥ b)", "relative_intensity": 100, "raman_active": false, "kinetic_energy": "O 92%", "motion": "stretches Ta–O"}, {"frequency_cm-1": 653, "symmetry": "Ag", "relative_intensity": null, "raman_active": true, "kinetic_energy": "O 96%", "motion": "stretches Ta–O"}, {"frequency_cm-1": 677, "symmetry": "Bg", "relative_intensity": null, "raman_active": true, "kinetic_energy": "O 94%", "motion": "stretches Ta–O"}, {"frequency_cm-1": 792, "symmetry": "Au (∥ b)", "relative_intensity": 14, "raman_active": false, "kinetic_energy": "O 99%", "motion": "stretches Ta–O"}, {"frequency_cm-1": 810, "symmetry": "Ag", "relative_intensity": null, "raman_active": true, "kinetic_energy": "O 97%", "motion": "stretches Ta–O"}]}, "structure": {"cell": {"a": 5.195, "b": 5.54, "c": 5.388, "beta": 96.7}, "sites": [["Sm", "2e", 0, 0.2355, 0.25], ["Ta", "2f", 0.5, 0.6905, 0.25], ["O", "4g", 0.255, 0.089, 0.6063], ["O", "4g", 0.2721, 0.4383, 0.99]], "relaxed_in": "r²SCAN", "starting_structure": "a calculated one from the Materials Project"}, "ground_state": {"method": "r²SCAN", "program": "our DFT code", "energy_above_hull_meV_per_atom": 0, "magnetic_order_without_4f_moments": "none"}, "notes_on_the_results": {"notes": ["The second strongest line, at 524 cm⁻¹, is 90% as strong as the strongest, so a small error could make them change places.", "The Born charges, as means over directions and each element's atoms, are 4.27 for Sm, 5.49 for Ta and −2.44 for O. A line's dipole needn't follow from the mean Born charges, since their principal values run from −4.15 to −1.17 for O."]}, "run_times": {"this_property": ["Our DFT code, r²SCAN DFPT Γ-point phonons, permittivity and Born charges with their ground state (12 atoms, 60 k-points, 96-point k-mesh for the field's response in a reduced basis, 192-point k-mesh for the sum of the electric susceptibility): 3.6 min on 16 vCPUs (AMD EPYC)."]}}